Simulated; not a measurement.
{"formula": "YCoSi", "space_group": "I4/mmm", "property": "relaxed structure and formation energy", "method": {"name": "r²SCAN", "program": "dft", "known_error": "On magnetic metals in our tests, it missed measured formation enthalpies by 0.08 eV per atom and volumes by 2% on average. Its competing phases and elements may have used any of our builds. Put on one zero, their energies agreed within 0.13 meV per atom in nine of ten, but about one magnetic run in fifty ended in another state."}, "notes": ["A learned potential took the relaxation's first steps, and DFT finished it. No distortion of lower symmetry was looked for, except any that an order of spins or orbitals brings, so the crystal may be unstable against one.", "In our tests the cohesive energies of 22 transition metals missed by 0.4 eV per atom on average, and a compound carries its elements' errors in proportion.", "The states at the Fermi level are averaged over about 0.1 eV.", "The formation energy is relative to hcp Y (ferromagnetic in r²SCAN, unlike the real metal; the moments lower that metal by about 40 meV per Y atom), ferromagnetic fcc Co (lower in r²SCAN than its usual form) and diamond Si.", "r²SCAN puts the magnetic metals Cr, Fe and Co too low in energy beside many of their compounds, so one that has been made can seem unstable, most of all where that element is among its competing phases. In our tests, the formation energies of CoSb, Co₂P, Zr₂Co, HfCo₂, FeGe, FeSi and Cr₃Si lay about 0.1 to 0.2 eV per atom above measured ones, but those of Pt's alloys with Cr or Fe (CrPt₃, FePt, FePt₃ and Fe₃Pt) lay about as far below.", "r²SCAN can give a metal moments that are too large, or that the real one lacks, and can choose the wrong order."], "caution": "Some of these results are doubtful; see the notes after them.", "values": {"formation_energy_eV_per_atom": -0.668, "energy_above_hull_meV_per_atom": 43, "cohesive_energy_eV_per_atom": 5.17, "band_gap_eV": 0.0, "states_at_fermi_level_per_eV_per_atom": 0.35, "unenhanced_sommerfeld_coefficient_mJ_per_K2_per_mol_of_atoms": 0.83, "density_g_per_cm3": 5.46, "volume_Å3_per_atom": 17.83, "magnetic_order": "antiferromagnetic", "kind_of_order_is_decided_in_this_method": false, "net_moment_μB_per_formula_unit": 0.0, "dimensions_of_bonding": 3, "is_polar": false, "nearest_neighbours_Å": {"Co–Si": 2.39, "Y–Co": 2.83}, "neighbours": {"Y": "4 Co at 2.83 Å and 5 Si (4 at 2.94 and 1 at 3.30 Å)", "Co": "4 Si at 2.39 Å, 4 Y at 2.83 Å and 4 Co at 2.86 Å", "Si": "4 Co at 2.39 Å, 1 Si at 2.54 Å and 5 Y (4 at 2.94 and 1 at 3.30 Å)"}, "shortest_distances_of_other_pairs_Å": {"Y–Y": 3.86}, "lowest_mixture_of_other_formulas": [{"formula": "YCo2Si2", "space_group": "I4/mmm", "share_of_atoms": 0.563, "formation_energy_eV_per_atom": -0.76, "structure_is_from": "the Materials Project"}, {"formula": "Y5Si3", "space_group": "P6_3/mcm", "share_of_atoms": 0.288, "formation_energy_eV_per_atom": -0.784, "structure_is_from": "the Materials Project"}, {"formula": "Y3Co8", "space_group": "Im-3m", "share_of_atoms": 0.149, "formation_energy_eV_per_atom": -0.14, "structure_is_by_analogy": true}], "energy_above_that_mixture_meV_per_atom": 7}, "structure": {"cell": {"a": 4.041, "c": 13.101}, "sites": [["Y", "4e", 0, 0, 0.1509], ["Co", "4c", 0, 0.5, 0], ["Si", "4e", 0, 0, 0.4029]], "relaxed_in": "r²SCAN", "before_relaxation": {"source": "a calculated one from the Alexandria database", "space_group": "I4/mmm", "cell": {"a": 3.921, "c": 13.857}, "sites": [["Y", "4e", 0, 0, 0.1576], ["Co", "4c", 0, 0.5, 0], ["Si", "4e", 0, 0, 0.4043]]}}, "notes_on_the_results": {"notes": ["The hull is built from a list of measured and predicted phases of these elements, in the same method. Most of those were relaxed by a learned potential and then loosely by DFT, which in a few left the potential's cell as it was. Where a further search of such a phase's structure and magnetic order ended lower and lowers the hull, that result counts.", "The crystal lies 43 meV per atom above another structure of this formula, one built by analogy with a form of TbCoSi, in space group P4/nmm. That structure has a formation energy of −0.712 eV per atom and 17.5 Å³ per atom, and is listed with 6 atoms in its primitive cell. On its own mesh of k-points, that structure's gap is zero in r²SCAN.", "The magnetic order is undecided, since the lowest states are too close to rank with confidence."]}, "run_times": {"relaxation_and_ground_state": ["The learned potential PET-OMat, first guess at the structure, which DFT may not use (6 atoms): 8 s on 4 vCPUs (AMD EPYC).", "r²SCAN single point, 10 runs: from 8 s (6 atoms, 400 k-points, light settings) to 37 s (12 atoms, 196 k-points, spin-polarised, light settings) on 4 vCPUs (Intel Xeon), summing to 3.0 min.", "r²SCAN single point, 9 runs (spin-polarised): from 10 s (12 atoms, 400 k-points) to 47 s (24 atoms, 144 k-points, light settings) on 16 vCPUs (Intel Xeon), summing to 3.8 min.", "r²SCAN relaxation, 4 runs (spin-polarised): from 18 s (6 atoms, 400 k-points, 7 steps) to 51 s (24 atoms, 200 k-points, 4 steps) on 16 vCPUs (Intel Xeon), summing to 2.0 min.", "r²SCAN single point with band energies (24 atoms, 200 k-points, bands at 70 k-points, spin-polarised): 59 s on 16 vCPUs (Intel Xeon).", "Together these used 2.0 vCPU-hours."]}}